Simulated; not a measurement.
{"formula": "AgIn", "space_group": "P2_1/m", "property": "Bader charges", "method": {"name": "r²SCAN, with Bader's analysis of the density", "program": "our DFT code", "known_error": "In our tests on over 100 crystals, our DFT code's and VASP's mean charges of an element differed by 0.01 e in the median, and by about 0.3 e at most, in perchlorates, where our DFT code's match a calculation with all the electrons."}, "notes": ["A Bader charge is not an oxidation state: in a salt it's usually smaller, and in an alloy it also counts how the atoms share the space.", "Our own script averages the atoms' charges, and gives any maximum of the density on a bond between two like atoms of a non-metal or metalloid to those atoms.", "Electrons between the atoms, as in an electride, count as an atom's unless the density has a maximum there."], "values": {"mean_charges_e": {"Ag": -0.33, "In": 0.33}, "mean_basin_volumes_Å3": {"Ag": 20.4, "In": 21.5}}, "structure": {"cell": {"a": 3.407, "b": 4.583, "c": 5.513, "beta": 103.31}, "sites": [["Ag", "2e", 0.0821, 0.25, 0.1567], ["In", "2e", 0.3824, 0.25, 0.6876]], "relaxed_in": "r²SCAN", "starting_structure": "a calculated one from the Alexandria database"}, "ground_state": {"method": "r²SCAN", "program": "our DFT code", "energy_above_hull_meV_per_atom": 41, "magnetic_order": "none"}, "notes_on_the_results": {"notes": ["The remaining notes are on the crystal's structure and ground state.", "Another structure of this formula, one from Alexandria in space group Pnma, lies 6 meV per atom below the crystal."]}, "run_times": {"this_property": ["Our DFT code, r²SCAN single point with Bader charges (4 atoms, 2,520 k-points): 15 s on 16 vCPUs (AMD EPYC)."]}}